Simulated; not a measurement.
{"formula": "Pd9Zn2Sb", "space_group": "P4/mmm", "property": "relaxed structure and formation energy", "method": {"name": "r²SCAN", "program": "dft", "known_error": "On alloys and other crystals with few anions or none in our tests, it missed measured formation enthalpies by 0.05 eV per atom and volumes by 1.5% on average. Its competing phases and elements may have used any of our builds. Put on one zero, their energies agreed within 0.13 meV per atom in nine of ten, but about one magnetic run in fifty ended in another state."}, "notes": ["A learned potential took the relaxation's first steps, and DFT finished it. No distortion of lower symmetry was looked for, except any that an order of spins or orbitals brings, so the crystal may be unstable against one.", "The values with spin–orbit coupling rest on a further run, with no atom moved. All the others leave it out.", "The hull is built from a list of measured and predicted phases of these elements, in the same method. Most of those were relaxed by a learned potential and then loosely by DFT, which in a few left the potential's cell as it was.", "In our tests the cohesive energies of 22 transition metals missed by 0.4 eV per atom on average, and a compound carries its elements' errors in proportion.", "The states at the Fermi level are averaged over about 0.1 eV.", "A label such as Pd1 counts that element's sites, in the structure's order.", "The formation energy is relative to fcc Pd (ferromagnetic in r²SCAN, unlike the real metal; the moments lower that metal by about 10 meV per Pd atom), hcp Zn and rhombohedral Sb.", "Our list of phases has no other structure of this formula, so none was compared."], "structure": {"cell": {"a": 3.944, "c": 11.65}, "sites": [["Pd", "1a", 0, 0, 0], ["Pd", "2e", 0, 0.5, 0.5], ["Pd", "2g", 0, 0, 0.337], ["Pd", "4i", 0, 0.5, 0.1742], ["Zn", "2h", 0.5, 0.5, 0.3404], ["Sb", "1c", 0.5, 0.5, 0]], "relaxed_in": "r²SCAN", "before_relaxation": {"source": "a calculated one from the Alexandria database", "space_group": "P4/mmm", "cell": {"a": 3.962, "c": 11.875}, "sites": [["Pd", "1a", 0, 0, 0], ["Pd", "2e", 0, 0.5, 0.5], ["Pd", "2g", 0, 0, 0.3362], ["Pd", "4i", 0, 0.5, 0.1734], ["Zn", "2h", 0.5, 0.5, 0.3397], ["Sb", "1c", 0.5, 0.5, 0]]}}, "values": {"formation_energy_eV_per_atom": -0.343, "energy_above_hull_meV_per_atom": 55, "cohesive_energy_eV_per_atom": 3.88, "band_gap_eV": 0.0, "states_at_fermi_level_per_eV_per_atom": 0.83, "unenhanced_sommerfeld_coefficient_mJ_per_K2_per_mol_of_atoms": 1.97, "density_g_per_cm3": 11.09, "volume_Å3_per_atom": 15.1, "magnetic_order": "none", "formation_energy_with_spin_orbit_eV_per_atom": -0.339, "band_gap_with_spin_orbit_eV": 0.0, "states_at_fermi_level_with_spin_orbit_per_eV_per_atom": 0.82, "dimensions_of_bonding": 3, "is_polar": false, "nearest_neighbours_Å": {"Pd–Zn": 2.71, "Pd–Pd": 2.74, "Pd–Sb": 2.79}, "neighbours": {"Pd1": "4 Sb at 2.79 Å and 8 Pd at 2.83 Å [cuboctahedron]", "Pd2": "4 Zn at 2.71 Å and 8 Pd (4 at 2.74 and 4 at 2.79 Å) [cuboctahedron]", "Pd3": "8 Pd at 2.74 Å and 4 Zn at 2.79 Å [cuboctahedron]", "Pd4": "8 Pd (2 at 2.74, 4 at 2.79 and 2 at 2.83 Å), 2 Zn at 2.76 Å and 2 Sb at 2.83 Å [cuboctahedron]", "Zn": "12 Pd (4 at 2.71, 4 at 2.76 and 4 at 2.79 Å) [cuboctahedron]", "Sb": "12 Pd (4 at 2.79 and 8 at 2.83 Å) [cuboctahedron]"}, "shortest_distances_of_other_pairs_Å": {"Zn–Zn": 3.72, "Sb–Sb": 3.94, "Zn–Sb": 3.97}, "lowest_mixture_of_other_formulas": [{"formula": "Pd5Sb", "space_group": "C2/m", "share_of_atoms": 0.5, "formation_energy_eV_per_atom": -0.315, "structure_is_by_analogy": true}, {"formula": "Pd2Zn", "space_group": "Pnma", "share_of_atoms": 0.5, "formation_energy_eV_per_atom": -0.48, "structure_is_from": "the Materials Project"}], "energy_above_that_mixture_meV_per_atom": 55}, "notes_on_the_results": {"notes": ["No lower state came from starting with parallel or opposed spins."]}, "run_times": {"relaxation_and_ground_state": ["The learned potential PET-MAD, first guess at the structure, which DFT may not use (12 atoms): 14 s on 4 vCPUs (AMD EPYC).", "r²SCAN single point, 15 runs (12 atoms): from 11 s (196 k-points, light settings) to 32 s (243 k-points, spin-polarised, light settings) on 4 vCPUs, summing to 5.8 min.", "r²SCAN single point, 6 runs (spin-polarised, light settings): from 11 s (12 atoms, 243 k-points) to 31 s (24 atoms, 100 k-points) on 16 vCPUs (AMD EPYC), summing to 1.7 min.", "r²SCAN relaxation (12 atoms, 196 k-points, 5 steps): 7 s on 16 vCPUs (AMD EPYC).", "r²SCAN single point with band energies (12 atoms, 256 k-points, bands at 126 k-points): 10 s on 16 vCPUs (AMD EPYC).", "r²SCAN single point with density of states (12 atoms, 128 k-points, 1,024-point k-mesh for the density of states): 9 s on 16 vCPUs (AMD EPYC).", "r²SCAN+SOC single point with density of states (12 atoms, 128 k-points, 1,024-point k-mesh for the density of states): 21 s on 16 vCPUs (AMD EPYC).", "Together these used 64 vCPU-minutes."]}}